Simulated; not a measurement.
{"material": "amorphous Si₅₂N₂₅C₂₃ at 2.590 g/cm³", "nominal_atomic_percent": {"C": 23.0, "N": 25.0, "Si": 52.0}, "how_its_cells_were_made": "Learned potentials (NEPs) cooled 6 melts of about 100 atoms (starting temperature 3800 to 4300 K) at 8.7 to 140 K/ps, at the stated density. Of several coolings of each, the amorphous one of lowest energy was annealed by the learned potential PET-MAD. The amorphous ones were 1 from NEP89 and 5 from the NEP fitted to PBEsol. VASP, in r²SCAN+rVV10 without spin, then relaxed each glass's atoms at 0 K. Springs hindered gas molecules from forming while it was hot. The density is an input. So fast a quench leaves far more dangling bonds than a real film has, and the composition may really crystallise or unmix.", "cell": "Number 4 of 6. One cell's values scatter about the glass's.", "atoms_in_the_cell": {"C": 24, "N": 26, "Si": 54}, "structure": {"method": "A learned potential's quench, last relaxed in r²SCAN+rVV10 by our DFT code.", "cubic_cell_side_angstrom": 11.162, "positions_angstrom": {"C": [[2.82, 6.12, 3.71], [3.97, 9.27, 7.09], [5.18, 9.82, 4.26], [0.79, 9.36, 6.06], [4.34, 3.36, 7.37], [5.25, 6.91, 5.67], [10.74, 3.89, 0.62], [2.6, 0.81, 6.36], [0.2, 1.04, 1.61], [4.15, 6.21, 8.87], [1.76, 9.61, 2.84], [9.13, 10.07, 6.71], [3.86, 6.82, 0.85], [7.66, 9.46, 2.07], [1.37, 3.28, 7.44], [2.47, 6.12, 6.85], [1.05, 2.43, 4.6], [7.77, 5.74, 7.31], [1.87, 10.29, 8.85], [6.95, 7.08, 0.13], [4.58, 9.07, 10.13], [6.36, 1.46, 2.53], [10.52, 8.25, 3.33], [5.92, 6.67, 3.04]], "N": [[5.6, 0.7, 6.73], [10.71, 8.61, 8.9], [10.47, 1.45, 6.74], [8.47, 2.02, 0.33], [7.8, 5.36, 4.67], [1.12, 5.05, 9.7], [10.67, 4.99, 3.58], [7.68, 8.48, 4.74], [2.06, 7.59, 9.69], [2.65, 11.12, 0.25], [9.85, 6.47, 10.76], [1.4, 2.12, 10.17], [7.9, 2.78, 7.57], [9.56, 2.53, 2.97], [8.42, 5.11, 1.79], [10.04, 4.09, 6.13], [4.23, 2.78, 4.59], [8.1, 4.41, 10.13], [10.57, 0.04, 4.28], [0.63, 9.24, 0.39], [3.36, 0.8, 3.35], [3.92, 0.68, 9.0], [8.09, 1.17, 5.15], [10.21, 3.09, 9.03], [4.71, 10.18, 1.8], [1.04, 6.5, 1.27]], "Si": [[5.07, 3.64, 11.15], [3.69, 7.37, 10.31], [1.02, 2.54, 0.69], [1.27, 10.64, 1.28], [2.32, 0.68, 9.8], [9.39, 7.9, 9.83], [0.77, 3.4, 9.1], [9.58, 0.33, 5.73], [1.65, 6.02, 5.15], [8.05, 1.5, 3.44], [8.6, 8.34, 3.23], [7.4, 4.31, 8.48], [6.51, 5.52, 5.86], [2.75, 4.24, 7.05], [0.27, 4.12, 4.97], [6.02, 8.13, 4.37], [2.82, 1.69, 4.72], [9.85, 4.2, 2.29], [6.73, 2.18, 0.76], [3.6, 10.26, 3.2], [6.36, 8.34, 9.9], [8.27, 5.74, 0.11], [4.06, 7.23, 7.12], [0.34, 9.66, 4.25], [3.19, 3.48, 1.41], [2.15, 6.14, 8.77], [4.12, 1.42, 7.44], [7.75, 6.12, 3.11], [2.63, 5.88, 1.86], [0.98, 1.84, 6.45], [4.06, 10.16, 0.31], [9.67, 2.87, 7.37], [9.36, 3.27, 10.52], [10.6, 9.28, 7.26], [4.52, 2.11, 2.96], [5.55, 6.75, 1.27], [5.35, 3.46, 5.75], [5.46, 10.16, 6.16], [9.09, 5.54, 5.86], [0.7, 8.16, 1.84], [0.17, 5.6, 11.15], [11.11, 1.48, 3.47], [4.5, 6.18, 4.13], [7.88, 8.84, 0.34], [6.22, 10.42, 2.65], [5.06, 4.47, 8.88], [7.67, 7.51, 8.09], [10.71, 6.64, 4.37], [3.78, 10.03, 8.76], [9.4, 1.2, 1.6], [6.92, 1.88, 6.33], [2.19, 10.15, 6.87], [7.65, 9.12, 6.38], [1.0, 8.96, 9.8]]}}, "density": {"method": "It's an input.", "g_per_cm3": 2.59}, "pressure": {"method": "The static pressure at that density, in r²SCAN+rVV10 by our DFT code.", "known_error": "It was within 1.5 GPa of VASP's in 19 films. It depends on the quench, and isn't a prediction of a deposited film's stress.", "gpa": -8.0}, "thermal_conductivity": {"method": "Calculated by the harmonic theory of Allen and Feldman, in r²SCAN+rVV10 without spin, by our plane-wave PAW DFT code. That relaxed the cell's atoms again at its volume, to 0.003 eV/Å, and found its force constants by perturbation theory, at 500 eV and the k-point (¼, ¼, ¼). They were interpolated to 4×4×4 wavevectors, with the long-ranged forces of the Born charges. A mode's diffusivity sums its couplings to the others by the heat flux, and we gave that sum's delta function a Gaussian's standard deviation of 1.5 meV, which is four spacings of the lower half of the modes. The modes have Bose–Einstein statistics, and the structure is frozen at every temperature. Anharmonicity, the long free paths of sound waves, any electrons' heat and a film's interfaces are left out.", "known_error": "It failed its check, and can read far too low. For 17 films of silicon nitride, silicon and carbon at room temperature, it gave a median 0.7 of the measured value, and 0.4 to 1.0 for eight in ten. It told them apart no better than one constant does. Hydrogenated silicon came out at a third of the measured value, and a bulk diamond-like carbon at under a tenth. Three carbon films read 0.8 to 1.5 at room temperature, and 0.4 to 0.9 at 100 K.", "cautions": ["Some of these results are doubtful; see the notes after them."], "at_300_k_w_per_m_k": 1.21, "along_x_y_and_z_at_300_k_w_per_m_k": [1.31, 0.996, 1.33], "by_temperature_w_per_m_k": {"100 K": 0.509, "150 K": 0.785, "200 K": 0.98, "250 K": 1.12, "300 K": 1.21, "400 K": 1.34, "500 K": 1.41, "600 K": 1.45}, "notes_on_the_results": {"cautions": ["In this cell, halving or doubling the Gaussian changes the value at 300 K by 12%.", "In this cell, halving or doubling the Gaussian changes the value at 100 K by 25%."]}}, "dielectric_response": {"method": "Perturbation theory in r²SCAN+rVV10 by our DFT code, on a shifted 2×2×2 mesh, with the ions' part from the harmonic modes at Γ. One soft mode can dominate that part in a cell.", "known_error": "These weren't checked against measurements, and defect levels in a quenched cell's gap can inflate them. In 16 cells the electronic constant was a median 7% above that of a method in VASP, and the static one 11%.", "electronic_dielectric_constant": 6.92, "static_dielectric_constant": 13.7, "mean_born_charges_e": {"C": -2.58, "N": -2.91, "Si": 2.55}}, "run_times": ["r²SCAN+rVV10 relaxation, perturbation theory with a field and Allen–Feldman sums in our DFT code (104 atoms): 704 s on 16 vCPUs (AMD EPYC)."]}